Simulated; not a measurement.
{"formula": "Ca5Co2Sc2O12", "space_group": "C2", "property": "electronic permittivity and Born charges", "method": {"name": "HSE06 perturbation theory, with the ions held, on the structure from r²SCAN+U (U = 2.3 eV on Co), in its magnetic order", "program": "dft", "known_error": "In our tests of HSE06 on 15 magnetic insulators, beside four in which it gave no value or didn't finish, the electronic permittivity was typically 6% from the measured one, and no crystal's mean error was much over 10%, except in two compounds of Eu, whose values were 20 and 51% too high."}, "notes": ["The indices and the reflectance, at normal incidence, hold well below the gap and above the vibrations, and the polarisability is by Clausius and Mossotti's relation. A single permittivity is a mean over directions, and the single index and the reflectance follow from the mean electronic permittivity. The principal indices are listed lowest first, and the birefringence is their spread.", "Tensors have x along a and y in the plane of a and b, and a Born tensor is that of the atom at its site's listed position, with a row for each direction of the field. An element's sites are numbered in the structure's order.", "The structure's stability wasn't tested in HSE06.", "The remaining notes are on the crystal's structure and ground state.", "In our tests on oxides, the gap in r²SCAN with a U missed measured ones by 0.5 eV on average, and was about as often too wide as too narrow.", "r²SCAN+U can choose the wrong magnetic order, or give one to a crystal that really has none."], "caution": "The crystal's structure or ground state is in some doubt; see the notes after the results.", "values": {"electronic_permittivity": 4.31, "refractive_index": 2.08, "principal_refractive_indices": [1.969, 2.007, 2.244], "birefringence": 0.275, "reflectance_below_the_gap": 0.122, "electronic_polarisability_Å3_per_formula_unit": 32.0, "electronic_permittivity_tensor": [[4.58, 0, 0.57], [0, 4.03, 0], [0.57, 0, 4.33]], "born_charges_e": [{"site": "Ca1", "mean": 2.63, "tensor": [[2.96, 0, -0.38], [0, 2.74, 0], [-0.31, 0, 2.18]]}, {"site": "Ca2", "mean": 2.6, "tensor": [[2.19, -0.03, -0.28], [0.15, 2.77, 0.35], [-0.16, 0.26, 2.84]]}, {"site": "Ca3", "mean": 2.57, "tensor": [[2.11, -0.16, -0.21], [-0.21, 2.88, -0.41], [-0.26, -0.16, 2.71]]}, {"site": "Co", "mean": 2.71, "tensor": [[2.95, -0.02, 0.62], [0.03, 2.51, -0.14], [0.61, -0.18, 2.67]]}, {"site": "Sc1", "mean": 3.31, "tensor": [[4.82, 0, 2.15], [0, 1.91, 0], [1.84, 0, 3.18]]}, {"site": "Sc2", "mean": 3.24, "tensor": [[4.62, 0, 2.0], [0, 1.63, 0], [2.3, 0, 3.48]]}, {"site": "O1", "mean": -2.07, "tensor": [[-2.72, -0.56, 0.01], [-0.47, -1.7, 0.17], [-0.18, 0.26, -1.79]]}, {"site": "O2", "mean": -2.13, "tensor": [[-2.84, 0.68, -0.17], [0.64, -1.77, -0.34], [-0.29, -0.44, -1.79]]}, {"site": "O3", "mean": -1.85, "tensor": [[-1.95, 0.09, -0.4], [0.22, -1.91, -0.13], [-0.45, 0.05, -1.68]]}, {"site": "O4", "mean": -2.22, "tensor": [[-2.24, -0.56, -0.78], [-0.53, -2.75, -0.4], [-0.73, -0.49, -1.67]]}, {"site": "O5", "mean": -2.06, "tensor": [[-1.71, -0.04, -0.4], [0, -1.54, -0.49], [-0.36, -0.44, -2.93]]}, {"site": "O6", "mean": -2.12, "tensor": [[-1.97, 0.04, -0.29], [-0.18, -1.62, 0.48], [-0.1, 0.47, -2.77]]}]}, "structure": {"cell": {"a": 8.918, "b": 9.093, "c": 6.33, "beta": 94.89}, "sites": [["Ca", "2a", 0, 0, 0], ["Ca", "4c", 0.1827, 0.5441, 0.6266], ["Ca", "4c", 0.1896, 0.6835, 0.1394], ["Co", "4c", 0.25, 0.8627, 0.7543], ["Sc", "2a", 0, 0.362, 0], ["Sc", "2b", 0, 0.874, 0.5], ["O", "4c", 0.0646, 0.7667, 0.7968], ["O", "4c", 0.0712, 0.4726, 0.2812], ["O", "4c", 0.1334, 0.0262, 0.6765], ["O", "4c", 0.1393, 0.197, 0.1443], ["O", "4c", 0.2144, 0.8008, 0.4672], ["O", "4c", 0.2251, 0.428, 0.9559]], "relaxed_in": "r²SCAN+U (U = 2.3 eV on Co)", "starting_structure": "a calculated one from the Materials Project"}, "ground_state": {"method": "r²SCAN+U", "program": "dft", "energy_above_hull_meV_per_atom": 71, "magnetic_order": "antiferromagnetic", "kind_of_order_is_decided_in_this_method": false}, "notes_on_the_results": {"notes": ["The remaining notes are on the crystal's structure and ground state.", "The magnetic order is undecided, since the lowest states are too close to rank with confidence.", "The gap depends on the order: in r²SCAN+U and on the same k-points, another state, with a net moment of 2.0 μB per formula unit, has a gap that is 0.09 eV narrower."]}, "run_times": {"this_property": ["HSE06 single point (21 atoms, 16 k-points, spin-polarised): 6.4 min on 16 vCPUs (AMD EPYC).", "HSE06 DFPT permittivity and Born charges with their ground state (21 atoms, 16 k-points, further k-points of its own for the field's response, spin-polarised): 13 min on 32 vCPUs (Intel Xeon).", "Together these used 8.6 vCPU-hours."]}}